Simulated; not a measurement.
{"formula": "Ag2SnF7", "space_group": "C2/c", "property": "infrared spectrum", "method": {"name": "r²SCAN, from the harmonic vibrations at Γ and the Born charges, with those charges from Berry phases, and with the electronic permittivity in HSE06", "program": "dft", "known_error": "In our tests of r²SCAN on 200 measured infrared and Raman lines of 41 crystals, half of the frequencies were within 1.6% and nine in ten within 7%, soft ones worst, but no intensity was compared with a measurement; none of those tests was on a magnet."}, "notes": ["In our tests HSE06's electronic permittivity was 5% below the measured one in MnO, and 7 to 25% below PBEsol+U's in four oxides.", "By symmetry, the optical modes are 14Ag + 16Bg, seen in Raman spectra alone; and 13Au + 14Bu, seen in infrared spectra alone.", "Only a few kinds of bond are examined in naming a mode's motion, so it may also stretch others.", "The lines are at their harmonic, transverse frequencies. Stability away from Γ wasn't calculated. Intensities are areas, averaged over directions and for a mole of the formula as it's written. A relative one has the largest as 100, and is null where symmetry forbids the line. Brackets give the direction of the field that is absorbed. Only the main shares of the kinetic energy are given.", "The values leave out spin–orbit coupling.", "The remaining notes are on the crystal's structure and ground state.", "r²SCAN can choose the wrong magnetic order, or give one to a crystal that really has none."], "caution": "The crystal's structure or ground state is in some doubt; see the notes after the results.", "structure": {"cell": {"a": 11.772, "b": 6.48, "c": 8.548, "beta": 124.18}, "sites": [["Ag", "8f", 0.1929, 0.0708, 0.2923], ["Sn", "4e", 0, 0.6336, 0.25], ["F", "4e", 0, 0.9729, 0.25], ["F", "8f", 0.1423, 0.2989, 0.0184], ["F", "8f", 0.1311, 0.3923, 0.3306], ["F", "8f", 0.1192, 0.2778, 0.6569]], "relaxed_in": "r²SCAN", "starting_structure": "a calculated one from the Alexandria database"}, "values": {"infrared_active_lines": 27, "strongest_line_cm-1": 361, "its_intensity_km_per_mol": 573, "total_intensity_km_per_mol": 3083, "highest_polar_longitudinal_frequency_cm-1": 582, "lines": [{"frequency_cm-1": 31, "symmetry": "Bg", "relative_intensity": null, "raman_active": true, "kinetic_energy": "Ag 68%, F 20%"}, {"frequency_cm-1": 50, "symmetry": "Ag", "relative_intensity": null, "raman_active": true, "kinetic_energy": "Ag 56%, Sn 26%, F 19%"}, {"frequency_cm-1": 52, "symmetry": "Bg", "relative_intensity": null, "raman_active": true, "kinetic_energy": "F 62%, Sn 19%, Ag 18%"}, {"frequency_cm-1": 54, "symmetry": "Bu (⊥ b)", "relative_intensity": 1, "raman_active": false, "kinetic_energy": "F 66%, Ag 25%"}, {"frequency_cm-1": 61, "symmetry": "Au (∥ b)", "relative_intensity": 0, "raman_active": false, "kinetic_energy": "Ag 96%"}, {"frequency_cm-1": 68, "symmetry": "Ag", "relative_intensity": null, "raman_active": true, "kinetic_energy": "Ag 84%"}, {"frequency_cm-1": 71, "symmetry": "Bg", "relative_intensity": null, "raman_active": true, "kinetic_energy": "Ag 64%, F 30%"}, {"frequency_cm-1": 91, "symmetry": "Bu (⊥ b)", "relative_intensity": 12, "raman_active": false, "kinetic_energy": "F 64%, Ag 27%"}, {"frequency_cm-1": 97, "symmetry": "Au (∥ b)", "relative_intensity": 0, "raman_active": false, "kinetic_energy": "F 85%"}, {"frequency_cm-1": 97, "symmetry": "Bg", "relative_intensity": null, "raman_active": true, "kinetic_energy": "F 79%, Ag 18%"}, {"frequency_cm-1": 105, "symmetry": "Ag", "relative_intensity": null, "raman_active": true, "kinetic_energy": "F 73%, Ag 27%"}, {"frequency_cm-1": 108, "symmetry": "Bu (⊥ b)", "relative_intensity": 36, "raman_active": false, "kinetic_energy": "F 78%, Ag 18%"}, {"frequency_cm-1": 110, "symmetry": "Bu (⊥ b)", "relative_intensity": 6, "raman_active": false, "kinetic_energy": "F 63%, Ag 31%"}, {"frequency_cm-1": 120, "symmetry": "Bg", "relative_intensity": null, "raman_active": true, "kinetic_energy": "F 43%, Sn 34%, Ag 23%"}, {"frequency_cm-1": 126, "symmetry": "Au (∥ b)", "relative_intensity": 0, "raman_active": false, "kinetic_energy": "F 49%, Ag 48%"}, {"frequency_cm-1": 129, "symmetry": "Ag", "relative_intensity": null, "raman_active": true, "kinetic_energy": "F 58%, Ag 30%"}, {"frequency_cm-1": 139, "symmetry": "Bu (⊥ b)", "relative_intensity": 6, "raman_active": false, "kinetic_energy": "Ag 71%, F 28%"}, {"frequency_cm-1": 148, "symmetry": "Bg", "relative_intensity": null, "raman_active": true, "kinetic_energy": "Ag 68%, F 19%"}, {"frequency_cm-1": 154, "symmetry": "Ag", "relative_intensity": null, "raman_active": true, "kinetic_energy": "F 65%, Ag 35%"}, {"frequency_cm-1": 164, "symmetry": "Ag", "relative_intensity": null, "raman_active": true, "kinetic_energy": "Ag 55%, F 37%"}, {"frequency_cm-1": 173, "symmetry": "Bg", "relative_intensity": null, "raman_active": true, "kinetic_energy": "F 82%, Sn 17%"}, {"frequency_cm-1": 176, "symmetry": "Au (∥ b)", "relative_intensity": 7, "raman_active": false, "kinetic_energy": "Ag 58%, Sn 28%"}, {"frequency_cm-1": 184, "symmetry": "Au (∥ b)", "relative_intensity": 0, "raman_active": false, "kinetic_energy": "F 68%, Ag 29%"}, {"frequency_cm-1": 195, "symmetry": "Bg", "relative_intensity": null, "raman_active": true, "kinetic_energy": "F 72%"}, {"frequency_cm-1": 218, "symmetry": "Bu (⊥ b)", "relative_intensity": 1, "raman_active": false, "kinetic_energy": "F 58%, Sn 28%"}, {"frequency_cm-1": 219, "symmetry": "Au (∥ b)", "relative_intensity": 47, "raman_active": false, "kinetic_energy": "F 83%"}, {"frequency_cm-1": 226, "symmetry": "Ag", "relative_intensity": null, "raman_active": true, "kinetic_energy": "F 76%, Sn 21%"}, {"frequency_cm-1": 232, "symmetry": "Bu (⊥ b)", "relative_intensity": 4, "raman_active": false, "kinetic_energy": "F 80%, Sn 16%"}, {"frequency_cm-1": 239, "symmetry": "Bg", "relative_intensity": null, "raman_active": true, "kinetic_energy": "F 84%"}, {"frequency_cm-1": 244, "symmetry": "Ag", "relative_intensity": null, "raman_active": true, "kinetic_energy": "F 87%"}, {"frequency_cm-1": 250, "symmetry": "Bu (⊥ b)", "relative_intensity": 26, "raman_active": false, "kinetic_energy": "F 63%, Sn 31%"}, {"frequency_cm-1": 253, "symmetry": "Au (∥ b)", "relative_intensity": 16, "raman_active": false, "kinetic_energy": "F 89%"}, {"frequency_cm-1": 273, "symmetry": "Bu (⊥ b)", "relative_intensity": 64, "raman_active": false, "kinetic_energy": "F 91%"}, {"frequency_cm-1": 276, "symmetry": "Bg", "relative_intensity": null, "raman_active": true, "kinetic_energy": "F 77%, Sn 21%"}, {"frequency_cm-1": 289, "symmetry": "Ag", "relative_intensity": null, "raman_active": true, "kinetic_energy": "F 93%"}, {"frequency_cm-1": 291, "symmetry": "Bg", "relative_intensity": null, "raman_active": true, "kinetic_energy": "F 81%, Sn 16%"}, {"frequency_cm-1": 295, "symmetry": "Au (∥ b)", "relative_intensity": 0, "raman_active": false, "kinetic_energy": "F 97%"}, {"frequency_cm-1": 302, "symmetry": "Au (∥ b)", "relative_intensity": 9, "raman_active": false, "kinetic_energy": "F 98%"}, {"frequency_cm-1": 320, "symmetry": "Ag", "relative_intensity": null, "raman_active": true, "kinetic_energy": "F 99%"}, {"frequency_cm-1": 328, "symmetry": "Bu (⊥ b)", "relative_intensity": 1, "raman_active": false, "kinetic_energy": "F 92%"}, {"frequency_cm-1": 329, "symmetry": "Ag", "relative_intensity": null, "raman_active": true, "kinetic_energy": "F 94%"}, {"frequency_cm-1": 332, "symmetry": "Au (∥ b)", "relative_intensity": 12, "raman_active": false, "kinetic_energy": "F 93%"}, {"frequency_cm-1": 335, "symmetry": "Bg", "relative_intensity": null, "raman_active": true, "kinetic_energy": "F 92%"}, {"frequency_cm-1": 361, "symmetry": "Bu (⊥ b)", "relative_intensity": 100, "raman_active": false, "kinetic_energy": "F 97%"}, {"frequency_cm-1": 366, "symmetry": "Bg", "relative_intensity": null, "raman_active": true, "kinetic_energy": "F 94%"}, {"frequency_cm-1": 371, "symmetry": "Bu (⊥ b)", "relative_intensity": 25, "raman_active": false, "kinetic_energy": "F 92%"}, {"frequency_cm-1": 401, "symmetry": "Bg", "relative_intensity": null, "raman_active": true, "kinetic_energy": "F 98%", "motion": "stretches Sn–F"}, {"frequency_cm-1": 407, "symmetry": "Ag", "relative_intensity": null, "raman_active": true, "kinetic_energy": "F 99%", "motion": "stretches Sn–F"}, {"frequency_cm-1": 434, "symmetry": "Au (∥ b)", "relative_intensity": 12, "raman_active": false, "kinetic_energy": "F 96%", "motion": "stretches Sn–F"}, {"frequency_cm-1": 461, "symmetry": "Bg", "relative_intensity": null, "raman_active": true, "kinetic_energy": "F 87%", "motion": "stretches Sn–F"}, {"frequency_cm-1": 461, "symmetry": "Ag", "relative_intensity": null, "raman_active": true, "kinetic_energy": "F 91%", "motion": "stretches Sn–F"}, {"frequency_cm-1": 462, "symmetry": "Bu (⊥ b)", "relative_intensity": 78, "raman_active": false, "kinetic_energy": "F 88%", "motion": "stretches Sn–F"}, {"frequency_cm-1": 475, "symmetry": "Au (∥ b)", "relative_intensity": 28, "raman_active": false, "kinetic_energy": "F 94%", "motion": "stretches Sn–F"}, {"frequency_cm-1": 529, "symmetry": "Bg", "relative_intensity": null, "raman_active": true, "kinetic_energy": "F 81%, Sn 19%", "motion": "stretches Sn–F"}, {"frequency_cm-1": 536, "symmetry": "Au (∥ b)", "relative_intensity": 0, "raman_active": false, "kinetic_energy": "F 100%", "motion": "stretches Sn–F"}, {"frequency_cm-1": 541, "symmetry": "Bu (⊥ b)", "relative_intensity": 44, "raman_active": false, "kinetic_energy": "F 84%, Sn 16%", "motion": "stretches Sn–F"}, {"frequency_cm-1": 547, "symmetry": "Ag", "relative_intensity": null, "raman_active": true, "kinetic_energy": "F 100%", "motion": "stretches Sn–F"}]}, "ground_state": {"method": "r²SCAN", "program": "dft", "energy_above_hull_meV_per_atom": 28, "magnetic_order": "ferromagnetic", "kind_of_order_is_decided_in_this_method": false}, "notes_on_the_results": {"notes": ["For one entry of the Born tensor of the site F1, r²SCAN gives 1.55 e and HSE06 gives 4.00 e. So large a difference is rare in our runs, and either calculation's Born charges may be far off, as may any figure that rests on them.", "The Born charges, as means over directions and each element's atoms, are 1.73 for Ag, 4.44 for Sn and −1.13 for F. A line's dipole needn't follow from the mean Born charges, since their principal values run from 1.19 to 2.33 for Ag and from −3.08 to 1.61 for F.", "The remaining notes are on the crystal's structure and ground state.", "The magnetic order is undecided, since the lowest states are too close to rank with confidence.", "The gap depends on the order: in r²SCAN and on the same k-points, another state, with opposed spins and no net moment, has a gap that is 0.06 eV wider.", "Without a U, the gap in r²SCAN of a compound with moments on an open d shell can be several times too narrow."]}, "run_times": {"this_property": ["r²SCAN finite-difference Γ-point phonons with their ground state (20 atoms, 160 k-points, spin-polarised): 15 min on 16 vCPUs (AMD EPYC).", "r²SCAN single point with Berry-phase polarisation, 31 runs (20 atoms, 6×6×6 k-mesh, spin-polarised): 22 to 78 s each on 16 vCPUs, summing to 31 min.", "HSE06 single point (20 atoms, 36 k-points, spin-polarised): 43 s on 16 vCPUs (AMD EPYC).", "HSE06 DFPT permittivity and Born charges with their ground state (20 atoms, 36 k-points, further k-points of its own for the field's response, spin-polarised): 18 min on 32 vCPUs (Intel Xeon).", "Together these used 22 vCPU-hours."]}}